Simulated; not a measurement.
{"material": "amorphous Al₆₁P₂₈Si₁₁ oxide", "family": "silicate glasses and oxynitrides", "design": {"base": "Al", "second": "Si", "second_percent": 11, "third": "P", "third_percent": 28, "fourth": null, "fourth_percent": 0, "nitrogen": 0}, "nominal_atomic_percent": {"Al": 21.52, "O": 64.73, "P": 9.88, "Si": 3.88}, "method": "One cell of this glass, which learned potentials quenched from the melt and DFT then relaxed. One cell's values scatter about the glass's. Springs kept the hot anions from pairing. So fast a quench leaves more disorder than a real glass has, and the composition may really crystallise or unmix. VASP then calculated the cells in r²SCAN+rVV10 at one k-point, without spin. A cell counts as relaxed if no force is over 0.15 eV/Å. A learned potential proposes how the ions follow a strain or a field, and directions in which it slides are pinned. That can leave one cell's modulus a fifth too high. The moduli are Voigt's averages, an upper bound. Neighbours are counted within 1.32 times the cation's usual distance to its three nearest anions, and their means are over the cations. The mean bond length averages each kind of bond's median. The formation energy is from the elements' crystals and molecules, whose runs had their own cutoff and k-meshes, with no correction. The electrons' responses are plain r²SCAN's. The spectrum is of independent electrons on a finer mesh, with the empty bands raised by HSE06's shift. Tauc's line is fitted where α is 30,000 to 200,000 per cm, and no gap is given where it ends well below the cells' lowest transitions. The index is at 633 nm, from ε∞ in a finite field, with that spectrum's dispersion.", "check_against_measurements": {"summary": "Against measurements on dense films and bulk glasses of oxides and oxynitrides, this method's mean error, and its root-mean-square error in a change, were: density 1% low and 5% (45 cases); Young's modulus 18% low and 21% (29 cases); index 1% high and 3% (34 cases); dielectric constant κ 3% low and 37% (76 cases); Tauc gap 13% low and 23% (31 cases, and 1 with no value). Over amorphous materials of all sorts, they were 1% high and 2% for 50 bond lengths, and 1% high and 13% for 53 coordination numbers. No formation energy or thermal conductivity was compared.", "properties": {"density": {"bar": "met", "least_change_taken_as_resolved": "12%"}, "Young's modulus": {"bar": "missed, with an error in a change of 21% (23% among films), against a bar of 11% and 64% for predicting no change", "least_change_taken_as_resolved": "26%"}, "refractive index": {"bar": "missed, with an error in a change of 4.1% among films, against a bar of 3.5% and 19% for predicting no change", "least_change_taken_as_resolved": "7%"}, "dielectric constant κ": {"bar": "missed, with an error in a change of 37% (45% among films), against a bar of 15% and 90% for predicting no change", "least_change_taken_as_resolved": "57%"}, "Tauc gap": {"bar": "missed, with an error in a change of 23%, against a bar of 9% and 39% for predicting no change", "least_change_taken_as_resolved": "26%"}, "mean bond length": {"bar": "missed, with an error in a change of 2.7% among films, against a bar of 2% and 22% for predicting no change", "least_change_taken_as_resolved": "4%"}, "mean coordination number": {"bar": "missed, with an error in a change of 13% (15% among films), against a bar of 10% and 69% for predicting no change", "least_change_taken_as_resolved": "17%"}}}, "atoms_in_the_cell": {"Al": 22, "O": 66, "P": 10, "Si": 4}, "density_g_per_cm3": 2.573, "youngs_modulus_gpa": 79.278, "mean_coordination": 4.111, "mean_bond_length_angstrom": 1.685, "formation_energy_ev_per_atom": -2.94, "static_dielectric_constant": 5.134, "refractive_index": 1.536, "tauc_gap_ev": 6.698, "bulk_modulus_gpa": 52.948, "shear_modulus_gpa": 31.7, "electronic_dielectric_constant": 2.331, "hse06_gap_between_levels_at_gamma_ev": 5.885, "failures": [], "structure_from_the_learned_potential": {"cubic_cell_side_angstrom": 10.989, "positions_angstrom": {"Al": [[5.497, 3.975, 6.718], [10.063, 5.198, 1.25], [7.047, 5.029, 0.849], [5.554, 10.251, 1.584], [3.826, 2.078, 2.244], [2.911, 5.936, 3.601], [1.473, 9.614, 0.155], [8.819, 6.568, 9.776], [0.812, 2.158, 8.757], [4.033, 6.644, 9.209], [8.277, 5.795, 6.766], [1.005, 1.127, 0.908], [10.176, 10.445, 2.038], [2.867, 10.663, 6.964], [9.205, 2.624, 1.892], [5.734, 2.577, 9.697], [7.805, 4.072, 4.436], [7.949, 9.266, 3.827], [10.937, 9.177, 4.678], [5.563, 9.887, 4.638], [7.714, 9.049, 7.079], [10.173, 2.337, 4.817]], "O": [[10.201, 3.611, 6.0], [8.912, 10.967, 10.134], [8.836, 5.534, 4.596], [3.82, 4.618, 6.75], [6.057, 5.614, 2.143], [6.47, 9.197, 8.345], [2.471, 0.441, 8.471], [7.242, 6.185, 10.562], [0.167, 9.547, 10.031], [6.271, 4.021, 10.604], [6.443, 9.77, 3.058], [10.305, 1.206, 1.849], [7.964, 7.437, 6.665], [6.084, 3.636, 8.329], [4.105, 8.92, 4.527], [7.089, 4.538, 6.027], [8.501, 4.303, 1.461], [3.284, 6.989, 2.266], [2.361, 8.159, 0.282], [10.864, 0.987, 7.754], [2.686, 5.594, 8.723], [4.639, 0.684, 1.782], [1.335, 4.832, 6.723], [10.061, 5.751, 7.116], [8.012, 1.703, 0.862], [10.825, 3.663, 8.395], [2.572, 6.995, 4.962], [9.641, 9.922, 3.662], [0.049, 10.095, 6.147], [4.073, 8.292, 8.6], [8.87, 2.833, 3.726], [2.423, 9.052, 6.391], [3.68, 2.405, 3.98], [0.649, 1.874, 10.406], [0.879, 10.38, 1.616], [4.159, 1.97, 10.002], [8.064, 5.366, 8.525], [6.925, 1.326, 9.662], [2.511, 0.078, 0.012], [8.206, 7.593, 3.414], [9.374, 9.312, 1.008], [7.127, 9.565, 5.421], [4.22, 6.636, 10.954], [2.069, 2.274, 1.853], [6.358, 3.633, 3.578], [5.024, 2.414, 6.123], [4.608, 10.242, 7.129], [1.832, 4.704, 3.143], [4.618, 8.807, 1.188], [5.141, 0.54, 4.637], [10.089, 5.941, 10.732], [4.454, 5.176, 3.99], [4.669, 10.441, 9.606], [4.53, 3.678, 1.891], [0.681, 2.439, 4.029], [8.894, 8.281, 9.508], [1.598, 9.107, 4.068], [10.202, 6.302, 2.614], [10.844, 3.693, 1.806], [9.505, 0.982, 5.667], [8.929, 10.307, 7.426], [6.838, 10.516, 0.425], [2.33, 3.106, 8.186], [5.481, 5.997, 8.569], [10.336, 7.529, 4.762], [2.952, 0.951, 5.798]], "P": [[7.676, 0.635, 10.799], [5.3, 4.521, 2.909], [9.411, 6.752, 3.825], [2.603, 4.501, 7.653], [2.695, 8.517, 4.984], [3.65, 7.659, 0.956], [4.186, 1.595, 5.152], [10.068, 0.112, 6.806], [4.998, 9.493, 8.416], [10.816, 4.451, 7.11]], "Si": [[9.591, 9.435, 10.386], [6.6, 5.089, 9.266], [3.436, 0.566, 9.779], [1.145, 3.325, 2.786]]}}, "structure_relaxed_by_dft": {"cubic_cell_side_angstrom": 11.016, "positions_angstrom": {"Al": [[5.499, 3.988, 6.739], [10.082, 5.194, 1.247], [7.068, 5.027, 0.842], [5.559, 10.262, 1.59], [3.829, 2.07, 2.243], [2.936, 5.947, 3.608], [1.479, 9.658, 0.158], [8.831, 6.583, 9.802], [0.802, 2.172, 8.768], [4.044, 6.66, 9.229], [8.29, 5.82, 6.782], [1.006, 1.152, 0.9], [10.211, 10.489, 2.056], [2.88, 10.684, 6.97], [9.22, 2.625, 1.904], [5.753, 2.584, 9.717], [7.823, 4.081, 4.464], [7.966, 9.302, 3.835], [10.964, 9.19, 4.691], [5.582, 9.912, 4.647], [7.732, 9.088, 7.093], [10.198, 2.345, 4.821]], "O": [[10.252, 3.635, 5.979], [8.916, 10.987, 10.175], [8.831, 5.562, 4.616], [3.815, 4.619, 6.769], [6.07, 5.603, 2.132], [6.487, 9.238, 8.36], [2.489, 0.442, 8.476], [7.257, 6.194, 10.587], [0.159, 9.577, 10.075], [6.293, 4.024, 10.624], [6.461, 9.804, 3.066], [10.332, 1.221, 1.851], [8.003, 7.471, 6.703], [6.098, 3.639, 8.346], [4.108, 8.974, 4.528], [7.093, 4.56, 6.049], [8.523, 4.289, 1.446], [3.286, 6.988, 2.257], [2.38, 8.213, 0.307], [10.896, 0.979, 7.772], [2.698, 5.611, 8.737], [4.631, 0.663, 1.787], [1.332, 4.858, 6.75], [10.075, 5.755, 7.124], [8.027, 1.679, 0.895], [10.831, 3.663, 8.385], [2.615, 7.021, 4.96], [9.667, 9.945, 3.676], [0.042, 10.121, 6.156], [4.108, 8.305, 8.622], [8.892, 2.849, 3.737], [2.434, 9.073, 6.398], [3.712, 2.387, 3.981], [0.65, 1.894, 10.422], [0.885, 10.432, 1.616], [4.179, 1.971, 10.014], [8.078, 5.388, 8.541], [6.952, 1.341, 9.711], [2.512, 0.092, 11.015], [8.221, 7.626, 3.438], [9.401, 9.352, 1.034], [7.144, 9.583, 5.431], [4.212, 6.662, 10.975], [2.074, 2.288, 1.856], [6.386, 3.645, 3.591], [5.017, 2.433, 6.138], [4.617, 10.255, 7.145], [1.847, 4.706, 3.182], [4.648, 8.802, 1.208], [5.191, 0.545, 4.678], [10.096, 5.935, 10.751], [4.473, 5.172, 3.981], [4.675, 10.461, 9.62], [4.56, 3.657, 1.898], [0.684, 2.425, 4.034], [8.91, 8.301, 9.563], [1.598, 9.118, 4.084], [10.177, 6.296, 2.618], [10.869, 3.707, 1.832], [9.541, 0.995, 5.686], [8.954, 10.341, 7.433], [6.837, 10.541, 0.426], [2.316, 3.126, 8.207], [5.487, 5.999, 8.595], [10.36, 7.542, 4.754], [2.978, 0.938, 5.8]], "P": [[7.685, 0.631, 10.845], [5.323, 4.512, 2.91], [9.417, 6.768, 3.836], [2.599, 4.517, 7.672], [2.71, 8.542, 4.99], [3.659, 7.677, 0.962], [4.212, 1.59, 5.164], [10.098, 0.117, 6.819], [5.013, 9.516, 8.433], [10.836, 4.461, 7.11]], "Si": [[9.608, 9.46, 10.433], [6.616, 5.096, 9.287], [3.445, 0.57, 9.791], [1.151, 3.333, 2.804]]}}, "run_times": ["melt and quench on the learned potential PET-MAD-S 1.6 (with VASP's single points, to correct its pressure), 6 runs (102 atoms): 5,855 to 8,003 s each on 4 vCPUs (AMD EPYC).", "r²SCAN+rVV10 relaxation in VASP, 6 runs (102 atoms): 224 to 641 s each on 16 vCPUs (AMD EPYC, Intel Xeon).", "r²SCAN response to a field in VASP, 4 runs (102 atoms): 744 to 1,490 s each on 16 vCPUs (AMD EPYC, Intel Xeon).", "r²SCAN+rVV10 force constants in VASP, 4 runs (102 atoms): 336 to 764 s each on 16 vCPUs (AMD EPYC, Intel Xeon).", "r²SCAN+rVV10 elastic constants in VASP, 6 runs (102 atoms): 665 to 1,051 s each on 16 vCPUs (AMD EPYC).", "HSE06 levels in VASP, 4 runs (102 atoms): 80 to 188 s each on 16 vCPUs (AMD EPYC, Intel Xeon).", "r²SCAN optical spectrum in VASP, 4 runs (102 atoms): 471 to 598 s each on 16 vCPUs (AMD EPYC, Intel Xeon).", "r²SCAN response to a field in VASP (again, by damped steps, as the Born charges had missed their sum rule) (102 atoms): 1,397 s on 16 vCPUs (AMD EPYC)."]}